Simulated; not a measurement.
{"formula": "Ca2Co2Ir3B4", "space_group": "Fmmm", "property": "orbital make-up of the electronic states", "method": {"name": "r²SCAN, with Löwdin's projections of the states", "program": "our DFT code", "known_error": "In our tests on 61 crystals, our DFT code and VASP agreed within 0.05 eV on a centre and 1 point on a share nine times in ten, but another choice of orbitals often changes a share by 10 to 60% of itself, and typically moves a centre by 0.1 eV, or by 0.3 for an early metal's d and 0.7 for a metal's p."}, "notes": ["Our DFT code projects the states on free atoms' orbitals, made orthogonal by Löwdin's method, and our own script averages over energy, so counts and shares are approximate.", "A shell's centre is the mean energy of the middle 80% of its filled states, over all its element's atoms, and its marks are the means around their 10% and 90% points. Its count includes its share of the bonds, so a formally empty shell has one too.", "Energies are from the Fermi level, and states are counted down to −12 eV, or −17 for B 2p. A shell may have gaps between its marks, so its centre is a mean and needn't be a level. Weight in a distant band can pull a mark far out, and the centre too.", "Densities of states are of both spins, and are converged to about 5%, except beside narrow peaks and in dips. Those at the Fermi level are averaged over about 0.1 eV, so beside a steep edge they take in its tail.", "The rest of the states lies in shells that aren't named, such as most elements' outer s, or in no orbital, as between the atoms. Most metals' empty p shells aren't projected on, so their neighbours' counts and shares take in part of that weight.", "The empty d shell of Ca is projected on for the shares, and not for the counts.", "The d shell of Ca is wide enough to take in part of the neighbours' states, so its weight at the Fermi level can be too high.", "These states are calculated without spin–orbit coupling, which would split Ir 5d.", "The remaining notes are on the crystal's structure and ground state.", "r²SCAN puts the magnetic metals Cr, Fe and Co too low in energy beside many of their compounds, so one that has been made can seem unstable, most of all where that element is among its competing phases."], "values": {"filled_shells": {"Co 3d": {"electrons_per_atom": 7.9, "centre_eV": -2.1, "lower_mark_eV": -4.3, "upper_mark_eV": -0.7}, "Ir 5d": {"electrons_per_atom": 8.0, "centre_eV": -3.22, "lower_mark_eV": -6.7, "upper_mark_eV": -0.8}, "B 2p": {"electrons_per_atom": 2.7, "centre_eV": -3.9, "lower_mark_eV": -6.7, "upper_mark_eV": -1.1}}, "states_at_the_fermi_level_per_eV_per_atom": 0.44, "mean_states_per_eV_per_atom_in_ranges_from_the_fermi_level": {"−1.5 to 0 eV": 0.87, "−0.3 to 0 eV": 0.47, "0 to 0.3 eV": 0.24, "0 to 1.5 eV": 0.29}, "shares_at_the_fermi_level_percent": {"Ir 5d": 30, "B 2p": 27, "Co 3d": 25, "Ca 3d": 7, "the rest": 10}, "states_at_the_fermi_level_per_eV_per_atom_of_its_element": {"Ca 3d": 0.18, "Co 3d": 0.61, "Ir 5d": 0.49, "B 2p": 0.33}}, "structure": {"cell": {"a": 5.339, "b": 9.767, "c": 10.794}, "sites": [["Ca", "8i", 0, 0, 0.3548], ["Co", "8f", 0.25, 0.25, 0.25], ["Ir", "4a", 0, 0, 0], ["Ir", "8e", 0.25, 0.25, 0], ["B", "16m", 0, 0.1626, 0.1379]], "relaxed_in": "r²SCAN", "starting_structure": "a calculated one from the Open Quantum Materials Database"}, "ground_state": {"method": "r²SCAN", "program": "our DFT code", "energy_above_hull_meV_per_atom": 98, "magnetic_order": "none"}, "notes_on_the_results": {"notes": ["Within 1.5 eV of the Fermi level the density of states, per eV and atom and averaged over about 0.1 eV, is highest (1.52) at −1.40 eV. It stays above half of that from −1.98 to −0.53 eV, which reaches beyond those 1.5 eV. Within 1.5 eV of the Fermi level it is lowest (0.12) at +0.35 eV."]}, "run_times": {"this_property": ["Our DFT code, r²SCAN single point with density of states, 2 runs (11 atoms, 8×8×8 k-mesh, 15×15×15 k-mesh for the density of states): 31 to 37 s each on 16 vCPUs (AMD EPYC).", "Of these, the runs added for the analysis of the shells (methods run: r²SCAN) used 9.9 vCPU-minutes.", "Of these, the runs added for the analysis of the Fermi level (methods run: r²SCAN) used 8.3 vCPU-minutes.", "A calculation may also rest on runs that weren't added for it."]}}